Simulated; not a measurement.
{"formula": "AgGa2Te4", "space_group": "P-42m", "property": "orbital make-up of the electronic states", "method": {"name": "r²SCAN+rVV10, with Löwdin's projections of the states", "program": "our DFT code", "known_error": "In our tests on 61 crystals, our DFT code and VASP agreed within 0.05 eV on a centre and 1 point on a share nine times in ten, but another choice of orbitals often changes a share by 10 to 60% of itself, and typically moves a centre by 0.1 eV, or by 0.3 for an early metal's d and 0.7 for a metal's p."}, "notes": ["Our DFT code projects the states on free atoms' orbitals, made orthogonal by Löwdin's method, and our own script averages over energy, so counts and shares are approximate.", "A shell's centre is the mean energy of the middle 80% of its filled states, over all its element's atoms, and its marks are the means around their 10% and 90% points. Its count includes its share of the bonds, so a formally empty shell has one too.", "Energies are from the Fermi level, and states are counted down to −12 eV, or −17 for Ga 4s, Ga 4p, Te 5s and Te 5p. A shell may have gaps between its marks, so its centre is a mean and needn't be a level. Weight in a distant band can pull a mark far out, and the centre too.", "Densities of states are of both spins, and are converged to about 5%, except beside narrow peaks and in dips. Those at the Fermi level are averaged over about 0.1 eV, so beside a steep edge they take in its tail.", "The rest of the states lies in shells that aren't named, such as most elements' outer s, or in no orbital, as between the atoms. Most metals' empty p shells aren't projected on, so their neighbours' counts and shares take in part of that weight.", "These states are calculated without spin–orbit coupling, which would split Te 5p."], "structure": {"cell": {"a": 5.732, "c": 6.582}, "sites": [["Ag", "1a", 0, 0, 0], ["Ga", "2f", 0.5, 0, 0.5], ["Te", "4n", 0.2715, 0.2715, 0.2487]], "relaxed_in": "r²SCAN+rVV10", "starting_structure": "a calculated one from the Alexandria database"}, "values": {"filled_shells": {"Ag 4d": {"electrons_per_atom": 9.8, "centre_eV": -4.19, "lower_mark_eV": -4.7, "upper_mark_eV": -2.5}, "Ga 4s": {"electrons_per_atom": 1.1, "centre_eV": -7.15, "lower_mark_eV": -12.0, "upper_mark_eV": -4.4}, "Ga 4p": {"electrons_per_atom": 1.9, "centre_eV": null, "lower_mark_eV": null, "upper_mark_eV": -1.6}, "Te 5s": {"electrons_per_atom": 1.7, "centre_eV": -11.09, "lower_mark_eV": -12.1, "upper_mark_eV": -6.5}, "Te 5p": {"electrons_per_atom": 4.3, "centre_eV": -2.55, "lower_mark_eV": -5.5, "upper_mark_eV": -0.6}}, "states_at_the_fermi_level_per_eV_per_atom": 0.43, "mean_states_per_eV_per_atom_in_ranges_from_the_fermi_level": {"−1.5 to 0 eV": 0.53, "−0.3 to 0 eV": 0.46, "0 to 0.3 eV": 0.44, "0 to 1.5 eV": 0.1}, "shares_at_the_fermi_level_percent": {"Te 5p": 87, "Ag 4d": 6, "Ga 4p": 2, "Te 5s": 1, "the rest": 3}, "states_at_the_fermi_level_per_eV_per_atom_of_its_element": {"Ag 4d": 0.19, "Ga 4s": 0.007, "Ga 4p": 0.035, "Te 5s": 0.008, "Te 5p": 0.66}}, "ground_state": {"method": "r²SCAN+rVV10", "program": "our DFT code", "energy_above_hull_meV_per_atom": 47, "magnetic_order": "none"}, "notes_on_the_results": {"notes": ["Part of Ga 4p lies far down, among the s bands, which pull its lower mark down to −11.4 eV, and can pull its centre too, which comes out at −4.81 eV, so neither is given as a value.", "Within 1.5 eV of the Fermi level the density of states, per eV and atom and averaged over about 0.1 eV, is highest (0.82) at the lower end of that range. Unaveraged, it is under 0.002, as in a gap or a very light band, from about +0.39 to +1.34 eV."]}, "run_times": {"this_property": ["Our DFT code, r²SCAN+rVV10 single point with density of states (7 atoms, 6×6×6 k-mesh, 1,440-point k-mesh for the density of states): 29 s on 16 vCPUs (AMD EPYC)."]}}